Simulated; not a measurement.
{"formula": "CoAlW2O8", "space_group": "P-1", "property": "band gap and magnetic moments under pressure", "method": {"name": "r²SCAN+U (U = 2.3 eV on Co and 3 eV on W), from cells of slightly less and more volume with the shape and atoms relaxed, at 0 K", "program": "dft", "known_error": "In our tests of r²SCAN on nine mostly stiff crystals without moments, the gap's dE/d ln V was on average 1.0 eV from the measured one and its dE/dP 7 meV per GPa, though a soft crystal's error per GPa can be many times that, and those tests say nothing of a magnet's slopes."}, "notes": ["The slopes leave out spin–orbit coupling, which can change them.", "The remaining notes are on the crystal's structure and ground state.", "The gap in r²SCAN+U may be too narrow, but a U on Mo or W can also open a gap in a crystal that is really a metal.", "The magnetic orders were compared without spin–orbit coupling, which is strong on W, and can change which is lowest.", "r²SCAN+U can choose the wrong magnetic order, or give one to a crystal that really has none."], "caution": "Some of these results are doubtful; see the notes after them.", "values": {"gap_slope_with_pressure_meV_per_GPa": null, "gap_slope_with_log_volume_eV": null, "least_direct_gap_slope_with_log_volume_eV": null, "log_moment_slope_with_log_volume": 0.26, "hydrostatic_bulk_modulus_GPa": 190}, "structure": {"cell": {"a": 4.993, "b": 5.557, "c": 9.071, "alpha": 90.46, "beta": 89.26, "gamma": 89.06}, "sites": [["Co", "2i", 0.2441, 0.1468, 0.2602], ["Al", "2i", 0.2549, 0.1577, 0.7409], ["W", "2i", 0.2446, 0.6777, 0.9969], ["W", "2i", 0.2444, 0.6625, 0.4962], ["O", "2i", 0.0641, 0.384, 0.1108], ["O", "2i", 0.0696, 0.8604, 0.1352], ["O", "2i", 0.0837, 0.3799, 0.6235], ["O", "2i", 0.1208, 0.8888, 0.6328], ["O", "2i", 0.3843, 0.8955, 0.8745], ["O", "2i", 0.4102, 0.3839, 0.3923], ["O", "2i", 0.4246, 0.3835, 0.8906], ["O", "2i", 0.425, 0.8665, 0.356]], "relaxed_in": "r²SCAN+U (U = 2.3 eV on Co and 3 eV on W)", "starting_structure": "a calculated one from the Materials Project"}, "ground_state": {"method": "r²SCAN+U", "program": "dft", "energy_above_hull_meV_per_atom": 52, "band_gap_eV": 1.05, "band_gap_with_spin_orbit_eV": 1.03, "magnetic_order": "antiferromagnetic"}, "notes_on_the_results": {"notes": ["With 2% less and more volume (steps of 0.02 in ln V), and the shape and atoms relaxed, in the same magnetic order, the pressure changes by +3.99 and −3.63 GPa, which is a bulk modulus of 190 GPa. Each 1% of volume changes a by 0.32%, b by 0.30% and c by 0.38%, and the angles too.", "The r²SCAN+U gap changes by −78 meV when squeezed and by +88 meV when stretched. Those make no single slope. The squeezed side alone gives a dE/d ln V of 3.88 eV and the stretched side 4.39, and neither counts as a result.", "The least direct gap changes by −59 meV when squeezed and by +71 meV when stretched. Those make no single slope. The squeezed side alone gives a dE/d ln V of 2.96 eV and the stretched side 3.53, and neither counts as a result.", "The integral of the spin density's size, which is 0.32 μB per atom, changes by −0.54% when squeezed and by +0.49% when stretched, so d ln m/d ln V is 0.26.", "The remaining notes are on the crystal's structure and ground state.", "A U works against bonds between atoms of Mo or W, and favours moments in their place. In this crystal, atoms of Mo or W have moments, and their polyhedra share edges or faces. Not all such neighbours really bond. But if these do, their moments, their couplings and the gap may be false, and a form with shorter bonds may be more stable. An oxide may also seem much more stable than it is: of 36 with such moments, the U lowered the energy above the hull in 28, and by over 100 meV per atom in 11."]}, "run_times": {"this_property": ["r²SCAN+U relaxation in a fixed cell, 9 runs (48 atoms, 80 k-points, spin-polarised): from 2.8 min (5 steps) to 7.0 min (11 steps) on 16 vCPUs (AMD EPYC), summing to 44 min.", "r²SCAN+U single point with band energies, 3 runs (48 atoms, 80 k-points, bands at 54 k-points, spin-polarised): 73 s to 1.8 min each on 16 vCPUs (AMD EPYC), summing to 4.4 min.", "Together these used 13 vCPU-hours."]}}